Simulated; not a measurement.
{"formula": "Cs2ReH9", "space_group": "P-62m", "property": "relaxed structure and formation energy", "method": {"name": "r²SCAN", "program": "dft", "known_error": "On compounds other than oxides and halides in our tests, it missed measured formation enthalpies by 0.06 eV per atom and volumes by 1.6% on average. Its competing phases and elements may have used any of our builds. Put on one zero, their energies agreed within 0.13 meV per atom in nine of ten, but about one magnetic run in fifty ended in another state."}, "notes": ["A learned potential took the relaxation's first steps, and DFT finished it. No distortion of lower symmetry was looked for, except any that an order of spins or orbitals brings, so the crystal may be unstable against one.", "The values with spin–orbit coupling rest on a further run, with no atom moved. All the others leave it out.", "The hull is built from a list of measured and predicted phases of these elements, in the same method. Most of those were relaxed by a learned potential and then loosely by DFT, which in a few left the potential's cell as it was.", "In our tests the cohesive energies of 22 transition metals missed by 0.4 eV per atom on average, and a compound carries its elements' errors in proportion.", "The formation energy leaves out zero-point energy, which matters with so much hydrogen.", "A label such as Cs1 counts that element's sites, in the structure's order.", "The formation energy is relative to bcc Cs, hcp Re and H₂ molecules.", "The gap in r²SCAN is typically 20 to 30% too narrow, by our tests.", "With spin–orbit coupling a gap in r²SCAN is usually too narrow, so it needn't be nearer the real one than the gap without."], "values": {"formation_energy_eV_per_atom": -0.326, "energy_above_hull_meV_per_atom": 0, "cohesive_energy_eV_per_atom": 2.82, "band_gap_eV": 5.26, "gap_is_direct": false, "least_direct_gap_eV": 5.37, "density_g_per_cm3": 4.03, "volume_Å3_per_atom": 15.82, "magnetic_order": "none", "formation_energy_with_spin_orbit_eV_per_atom": -0.319, "band_gap_with_spin_orbit_eV": 5.14, "least_direct_gap_with_spin_orbit_eV": 5.22, "dimensions_of_bonding": 3, "is_polar": false, "nearest_neighbours_Å": {"Re–H": 1.67, "Cs–H": 2.99}, "neighbours": {"Cs1": "14 H at 3.27 to 3.36 Å", "Cs2": "14 H at 2.99 to 3.45 Å", "Re1 and Re2": "9 H at 1.67 to 1.70 Å [ReH₉ tricapped trigonal prism]", "H1": "1 Re at 1.67 Å and 2 Cs at 3.19 Å", "H2 and H4": "1 Re at 1.70 Å and 3 Cs at 2.99 to 3.32 Å", "H3": "1 Re at 1.67 Å and 4 Cs (1 at 3.35, 2 at 3.36 and 1 at 3.45 Å)"}, "shortest_distances_of_other_pairs_Å": {"Cs–Re": 3.91}, "lowest_mixture_of_other_formulas": [{"formula": "Cs3ReH8", "space_group": "I-42m", "share_of_atoms": 0.667, "formation_energy_eV_per_atom": -0.307, "structure_is_by_analogy": true}, {"formula": "H2", "share_of_atoms": 0.306}, {"formula": "Re", "share_of_atoms": 0.028}], "energy_above_that_mixture_meV_per_atom": -121}, "structure": {"cell": {"a": 10.444, "c": 6.03}, "sites": [["Cs", "3f", 0.41, 0, 0], ["Cs", "3g", 0.7385, 0, 0.5], ["Re", "1a", 0, 0, 0], ["Re", "2d", "1/3", "2/3", 0.5], ["H", "3f", 0.8396, 0, 0], ["H", "6i", 0.1155, 0, 0.1976], ["H", "6k", 0.158, 0.5275, 0.5], ["H", "12l", 0.235, 0.6925, 0.2976]], "relaxed_in": "r²SCAN", "before_relaxation": {"source": "a guess, made by putting other elements into another crystal's structure, and relaxing or resizing it with learned potentials", "space_group": "Amm2", "cell": {"a": 5.994, "b": 17.999, "c": 10.391}, "sites": [["Cs", "2a", 0, 0, 0], ["Cs", "2b", 0.5, 0, 0.3261], ["Cs", "4d", 0, 0.2089, 0.3862], ["Cs", "4e", 0.5, 0.1299, 0.7137], ["Re", "2a", 0, 0, 0.5838], ["Re", "4e", 0.5, 0.1661, 0.0834], ["H", "2a", 0, 0, 0.423], ["H", "4c", 0.2, 0, 0.6989], ["H", "4d", 0, 0.0799, 0.6669], ["H", "4e", 0.5, 0.077, 0.0385], ["H", "4e", 0.5, 0.1889, 0.2391], ["H", "4e", 0.5, 0.2324, 0.9702], ["H", "8f", 0.195, 0.0594, 0.5252], ["H", "8f", 0.2954, 0.1499, 0.9732], ["H", "8f", 0.298, 0.23, 0.1156], ["H", "8f", 0.2991, 0.1184, 0.1634]]}}, "notes_on_the_results": {"notes": ["The crystal's relaxation began in space group Amm2 with 36 atoms in the primitive cell, and ended within 0.03 Å of the higher symmetry of space group P-62m.", "No other structure of this formula was found to lie lower.", "No moments survive from a start with parallel spins.", "The band gap is indirect, from A to Γ. The least direct gap lies at Γ."]}, "run_times": {"relaxation_and_ground_state": ["The learned potential PET-MAD, first guess at the structure, which DFT may not use (36 atoms): 30 s on 4 vCPUs (AMD EPYC).", "r²SCAN single point (36 atoms, 24 k-points, spin-polarised): 8 s on 16 vCPUs (AMD EPYC).", "r²SCAN single point (36 atoms, 12 k-points): 18 s on 4 vCPUs (Intel Xeon).", "r²SCAN relaxation, 2 runs (36 atoms): 9 s (24 k-points, 7 steps) and 17 s (72 k-points, 2 steps) on 16 vCPUs.", "r²SCAN single point with band energies, 2 runs (36 atoms, 24 k-points): 13 s (bands at 25 k-points) and 18 s (bands at 27 k-points) on 16 vCPUs (Intel Xeon).", "r²SCAN+SOC single point with band energies, 2 runs (36 atoms, 12 k-points): 14 s (bands at 10 k-points) and 47 s (with a search for the band edges over many further k-points) on 16 vCPUs.", "Together these used 37 vCPU-minutes."]}}